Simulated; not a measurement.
{"formula": "AgRuTeO6", "space_group": "P-31c", "property": "phonon spectrum", "method": {"name": "harmonic phonons by finite displacements in r²SCAN", "program": "The DFT code for the forces and phonopy 4.13 for the interpolation, with our own scripts for the force constants and sums", "known_error": "In our tests of r²SCAN on magnetic insulators, mostly with a U, the highest optical frequency at Γ, without any longitudinal shift, was typically 1% from the measured one and at worst 35% (17 crystals), and the entropy, which lacks the spins' part, up to 22% too low (4)."}, "notes": ["The force constants are from frozen waves at 6 distinct wavevectors, on a superlattice that is at least 10 Å across. The softest waves were calculated again with more k-points.", "Its magnetic state has less symmetry than its space group, as has any distortion that comes with it, which can split modes, and where it makes two kinds of one named point, the softer is listed.", "The sums over the modes are given whether or not the crystal survives to each temperature, and leave out anharmonicity, thermal expansion and the spins' part.", "An instability between the calculated wavevectors could be missed, as could a weak one to a uniform strain.", "The Debye temperature is that of a Debye spectrum with the same mean frequency, and can lie far from the usual one, which rests on the sound waves.", "The dispersion's lines are in the reciprocal axes of the conventional cell, and run from Γ up to the wave that doubles the primitive cell. A point with * is interpolated, which is least sure for the lowest branches, and can make a real mode imaginary. The moments make some equivalent directions unlike. Each line is only one of those, and its indices don't say which. Without the LO–TO splitting, its longitudinal modes may be too low at ζ = 0, and any interpolated point is less sure.", "The values leave out spin–orbit coupling.", "The remaining notes are on the crystal's structure and ground state.", "The magnetic orders were compared without spin–orbit coupling, which is strong on Ru, and can change which is lowest.", "r²SCAN can choose the wrong magnetic order, or give one to a crystal that really has none."], "caution": "Some of these results are doubtful; see the notes after them.", "values": {"has_imaginary_modes": false, "highest_frequency_cm-1": 660, "optical_frequencies_at_gamma_cm-1": [38, 38, 79, 86, 88, 95, 100, 103, 106, 133, 137, 203, 204, 220, 222, 250, 254, 297, 299, 301, 303, 306, 313, 335, 338, 341, 344, 452, 452, 453, 454, 516, 518, 518, 519, 520, 523, 537, 537, 557, 558, 596, 614, 615, 632, 634, 636, 641, 643, 652, 653], "frequencies_at_zone_boundary_cm-1": {"A": [24, 24, 24, 24, 51, 51, 95, 95, 98, 98, 102, 102, 135, 135, 211, 211, 213, 213, 252, 252, 300, 300, 301, 301, 310, 310, 338, 338, 342, 342, 452, 452, 454, 454, 518, 518, 519, 519, 522, 522, 546, 546, 547, 547, 614, 614, 623, 623, 634, 634, 647, 647, 649, 649], "M": [59, 67, 76, 82, 86, 87, 88, 88, 91, 111, 112, 126, 199, 201, 205, 216, 225, 228, 250, 251, 254, 268, 273, 277, 284, 286, 334, 338, 351, 361, 461, 464, 485, 486, 502, 507, 541, 544, 547, 554, 560, 568, 574, 589, 594, 595, 613, 615, 619, 628, 650, 651, 656, 658], "L": [66, 67, 72, 72, 84, 86, 87, 88, 110, 112, 113, 114, 199, 199, 210, 210, 228, 229, 249, 251, 259, 261, 279, 280, 282, 282, 336, 336, 356, 356, 462, 462, 485, 486, 505, 505, 542, 543, 548, 551, 567, 568, 574, 574, 595, 595, 616, 617, 624, 625, 650, 652, 655, 656]}, "dispersion_cm-1": {"(ζ, 0, 0)": {"ζ = 0": [0, 0, 0, 38, 38, 79, 86, 88, 95, 100, 103, 106, 133, 137, 203, 204, 220, 222, 250, 255, 297, 299, 301, 303, 306, 313, 335, 338, 341, 344, 452, 452, 453, 454, 516, 518, 518, 519, 520, 523, 537, 537, 557, 558, 596, 614, 615, 632, 634, 636, 641, 643, 652, 653], "ζ = 1/4*": [37, 49, 56, 69, 84, 87, 88, 90, 95, 101, 128, 133, 134, 135, 204, 216, 219, 229, 251, 259, 281, 288, 290, 293, 294, 299, 335, 340, 343, 351, 455, 458, 487, 494, 497, 498, 524, 527, 534, 539, 548, 552, 560, 562, 582, 617, 619, 621, 634, 636, 647, 651, 652, 653], "ζ = 1/2": [59, 67, 76, 82, 86, 87, 88, 88, 91, 111, 112, 126, 199, 201, 205, 216, 225, 228, 250, 251, 254, 268, 273, 277, 284, 286, 334, 338, 351, 361, 461, 464, 485, 486, 502, 507, 541, 544, 547, 554, 560, 568, 574, 589, 594, 595, 613, 615, 619, 628, 650, 651, 656, 658]}, "(ζ, ζ, 0)": {"ζ = 0": [0, 0, 0, 38, 38, 79, 86, 88, 95, 100, 103, 106, 133, 137, 203, 204, 220, 222, 250, 255, 297, 299, 301, 303, 306, 313, 335, 338, 341, 344, 452, 452, 453, 454, 516, 518, 518, 519, 520, 523, 537, 537, 557, 558, 596, 614, 615, 632, 634, 636, 641, 643, 652, 653], "ζ = 1/3*": [73, 75, 81, 82, 88, 89, 99, 99, 114, 118, 132, 137, 185, 185, 199, 210, 211, 213, 246, 248, 269, 269, 291, 293, 293, 294, 312, 312, 357, 366, 468, 473, 474, 477, 505, 508, 528, 529, 551, 552, 577, 579, 579, 585, 597, 599, 614, 615, 619, 621, 651, 652, 657, 659], "ζ = 1/2": [59, 67, 76, 82, 86, 87, 88, 88, 91, 111, 112, 126, 199, 201, 205, 216, 225, 228, 250, 251, 254, 268, 273, 277, 284, 286, 334, 338, 351, 361, 461, 464, 485, 486, 502, 507, 541, 544, 547, 554, 560, 568, 574, 589, 594, 595, 613, 615, 619, 628, 650, 651, 656, 658]}, "(0, 0, ζ)": {"ζ = 0": [0, 0, 0, 38, 38, 79, 86, 88, 95, 100, 103, 106, 133, 137, 203, 204, 220, 222, 250, 255, 297, 299, 301, 303, 306, 313, 335, 338, 341, 344, 452, 452, 453, 454, 516, 518, 518, 519, 520, 523, 537, 537, 557, 558, 596, 614, 615, 632, 634, 636, 641, 643, 652, 653], "ζ = 1/4*": [12, 12, 27, 34, 34, 70, 89, 91, 98, 101, 101, 105, 134, 136, 205, 207, 217, 219, 250, 254, 298, 300, 301, 302, 307, 312, 336, 339, 340, 344, 452, 452, 453, 454, 517, 518, 518, 519, 521, 523, 540, 540, 554, 555, 605, 614, 615, 632, 634, 635, 643, 645, 650, 652], "ζ = 1/2": [24, 24, 24, 24, 51, 51, 95, 95, 98, 98, 102, 102, 135, 135, 211, 211, 213, 213, 252, 252, 300, 300, 301, 301, 310, 310, 338, 338, 342, 342, 452, 452, 454, 454, 518, 518, 519, 519, 522, 522, 546, 546, 547, 547, 614, 614, 623, 623, 634, 634, 647, 647, 649, 649]}}, "density_of_states": {"bin_width_cm-1": 40, "percent_of_modes": [1, 6, 13, 4, 2, 7, 7, 8, 6, 1, 0, 5, 7, 10, 8, 8, 7]}, "mean_frequency_cm-1": 360, "mean_frequency_by_element_cm-1": {"Ag": 90, "Ru": 256, "Te": 227, "O": 444}, "debye_temperature_of_the_mean_frequency_K": 690, "widest_gap_cm-1": 85, "branch_groups": [{"branches": 18, "range_cm-1": [0, 234], "kinetic_energy_percent": {"Ag": 33, "O": 30, "Te": 20, "Ru": 17}}, {"branches": 12, "range_cm-1": [242, 367], "kinetic_energy_percent": {"O": 70, "Ru": 16, "Te": 14}}, {"branches": 24, "range_cm-1": [452, 660], "kinetic_energy_percent": {"O": 92}}], "zero_point_energy_meV_per_atom": 66.9, "vibrational_free_energy_meV_per_atom": {"50 K": 67, "100 K": 65, "200 K": 54, "298 K": 37, "600 K": -53, "1000 K": -227}, "vibrational_entropy_J_per_K_mol_atoms": {"50 K": 2.0, "100 K": 6.0, "200 K": 13.8, "298 K": 20.5, "600 K": 35.4, "1000 K": 47.5}, "isochoric_heat_capacity_J_per_K_mol_atoms": {"50 K": 3.8, "100 K": 8.0, "200 K": 14.8, "298 K": 18.9, "600 K": 23.1, "1000 K": 24.2}, "isochoric_specific_heat_at_298_K_J_per_g_K": 0.392, "mean_on_site_force_constant_N_per_m": {"Ag": 57, "Ru": 551, "Te": 588, "O": 213}, "rms_displacement_along_one_axis_at_298_K_Å": {"Ag": 0.104, "Ru": 0.077, "Te": 0.076, "O": 0.095}, "rms_displacement_along_one_axis_at_0_K_Å": {"Ag": 0.043, "Ru": 0.033, "Te": 0.032, "O": 0.057}, "rms_displacement_by_axis_at_298_K_Å": {"Ag": {"c": 0.104, "perpendicular to c": 0.104}, "Ru": {"c": 0.097, "perpendicular to c": 0.066}, "Te": {"c": 0.092, "perpendicular to c": 0.066}, "O": {"c": 0.104, "perpendicular to c": 0.089}}}, "structure": {"cell": {"a": 5.192, "c": 10.003}, "sites": [["Ag", "2b", 0, 0, 0], ["Ru", "2c", "1/3", "2/3", 0.25], ["Te", "2d", "2/3", "1/3", 0.25], ["O", "12i", -0.0016, 0.372, 0.1432]], "relaxed_in": "r²SCAN", "starting_structure": "a calculated one from the Alexandria database"}, "ground_state": {"method": "r²SCAN", "program": "dft", "energy_above_hull_meV_per_atom": 0, "magnetic_order": "antiferromagnetic"}, "notes_on_the_results": {"notes": ["With so small a gap the electrons are smeared by 0.15 eV, as a metal's are, which can put some of them across it.", "The band gap in r²SCAN is too small for Born charges, so the LO–TO splitting is left out near Γ, and the top of each band of modes may be too low. So may the highest frequency, and any gap between the bands may be too wide or not be real.", "The zone's boundary is listed only where a wave doubles the cell. The softest mode there has 32% of its kinetic energy on Te, 26% on Ru, 25% on O and 17% on Ag, and moves the atoms mostly perpendicular to c.", "The forces are those of its calculated antiferromagnetic order at 0 K.", "The remaining notes are on the crystal's structure and ground state.", "A non-collinear magnetic order, of which none was calculated, is likely to be lower.", "In its magnetic order, a distortion shifts atoms by up to 0.02 Å, which is averaged out in the structure that is given.", "The ground state's band edges weren't searched for again with spin–orbit coupling, so its gap with that may be too wide.", "Without a U, the gap in r²SCAN of a compound with moments on an open d shell can be several times too narrow."]}, "run_times": {"this_property": ["r²SCAN single point, 149 runs (spin-polarised): from 31 s (36 atoms, 96 k-points) to 5.1 min (72 atoms, 120 k-points) on 16 vCPUs (AMD EPYC), summing to 4.8 h.", "phonopy, phonon spectrum and thermal properties from given force constants (18 atoms): 3 s on 4 vCPUs (AMD EPYC).", "phonopy, phonon density of states from given force constants (18 atoms): 2 s on 4 vCPUs (AMD EPYC).", "phonopy, phonon dispersion from given force constants (18 atoms): 2 s on 4 vCPUs (AMD EPYC).", "Together these used 77 vCPU-hours."]}}